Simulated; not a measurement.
{"formula": "Ca6Ag2N", "space_group": "P2_1/c", "property": "electric field gradients and quadrupole couplings", "method": {"name": "r²SCAN", "program": "dft", "known_error": "In our tests on 74 crystals, 83 quadrupole couplings of various elements lay typically 10% from the measured ones, and within 25% four times in five, though small ones can be far off."}, "notes": ["The gradients are for atoms at rest. Vzz is the tensor's principal value of largest size. A coupling is the size of eQVzz/h, for the isotope's tabulated quadrupole moment Q (Stone, IAEA, INDC(NDS)-0833, 2021). A site's number counts its element's sites in the structure's order."], "caution": "Some of these results are doubtful; see the notes after them.", "structure": {"cell": {"a": 6.927, "b": 7.406, "c": 12.001, "beta": 124.29}, "sites": [["Ca", "4e", 0.1386, 0.0223, 0.2343], ["Ca", "4e", 0.2157, 0.7166, 0.048], ["Ca", "4e", 0.336, 0.1735, 0.0461], ["Ag", "4e", 0.2791, 0.0792, 0.7502], ["N", "2a", 0, 0, 0]], "relaxed_in": "r²SCAN", "starting_structure": "a calculated one from the Alexandria database"}, "values": {"sites": {"Ca1": {"Vzz_1e21_V_per_m2": -3.73, "asymmetry": 0.43, "isotope": "43Ca", "quadrupole_coupling_size_MHz": 3.68, "highest_NQR_line_MHz": 0.773}, "Ca2": {"Vzz_1e21_V_per_m2": -3.89, "asymmetry": 0.6, "isotope": "43Ca", "quadrupole_coupling_size_MHz": 3.84, "highest_NQR_line_MHz": 0.791}, "Ca3": {"Vzz_1e21_V_per_m2": -3.48, "asymmetry": 0.56, "isotope": "43Ca", "quadrupole_coupling_size_MHz": 3.43, "highest_NQR_line_MHz": 0.711}, "Ag": {"Vzz_1e21_V_per_m2": 4.74, "asymmetry": 0.36}, "N": {"Vzz_1e21_V_per_m2": -0.38, "asymmetry": 0.9, "Vzz_axis": "at 21° to its shortest bond (to Ca)", "isotope": "14N", "quadrupole_coupling_size_MHz": 0.186, "highest_NQR_line_MHz": 0.181}}}, "ground_state": {"method": "r²SCAN", "program": "dft", "energy_above_hull_meV_per_atom": 3, "magnetic_order": "none"}, "notes_on_the_results": {"notes": ["By Löwdin's projections, N's p orbital along the axis of Vzz holds 1.48 electrons, and the two across it 1.47 each on average. These counts move charge from anions to cations, so they compare only between sites with like neighbours, and to about 0.03 electron. In our tests an imbalance of under 0.2 electron followed the gradient poorly.", "At Ca1, Ca2, Ca3 and Ag, a coarser mesh of k-points may change the gradient by up to a quarter, or by 0.04 × 10²¹ V/m² where it is small.", "Where the asymmetry is near 1, Vzz's sign and axis say little."]}, "run_times": {"this_property": ["r²SCAN single point with electric field gradients, 2 runs (18 atoms): 23 s (200 k-points) and 30 s (378 k-points) on 16 vCPUs (AMD EPYC).", "r²SCAN single point (18 atoms, 200 k-points): 32 s on 16 vCPUs (AMD EPYC).", "Together these used 23 vCPU-minutes."]}}